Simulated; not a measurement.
{"formula": "La4Ni3O10", "space_group": "Cmce", "property": "relaxed structure and ground state", "method": {"name": "BLYP", "program": "dft", "in_general": "The crystal is relaxed with density functional theory in a plane-wave PAW code, using BLYP, a GGA functional, with spin. DFT starts from a learned potential's guess (PET-MAD or PET-OMat) where that lies near the starting structure, and from the starting structure too where the guess goes far. A few collinear magnetic orders are tried wherever a moment survives, and the relaxation keeps the starting symmetry unless such an order lowers it. All this is at 0 K, for perfectly ordered crystals, without zero-point energy, spin–orbit coupling, a Hubbard U or long-range dispersion forces."}, "caution": "Some of these results are doubtful; see the notes after them.", "values": {"volume_Å3_per_atom": 12.97, "density_g_per_cm3": 6.71, "formation_energy_eV_per_atom": -2.448, "band_gap_eV": 0.15, "least_direct_gap_eV": 0.16, "magnetic_order": "antiferromagnetic", "net_spin_moment_μB_per_formula_unit": 0.0, "largest_atomic_spin_moment_μB": 1.07}, "structure": {"cell": {"a": 5.478, "b": 28.674, "c": 5.616}, "sites": [["La", "8f", 0, 0.068, 0.4933], ["La", "8f", 0, 0.1995, 0.4846], ["Ni", "4a", 0, 0, 0], ["Ni", "8f", 0, 0.1375, 0.9934], ["O", "8e", 0.25, 0.0124, 0.25], ["O", "8e", 0.25, 0.1309, 0.25], ["O", "8e", 0.25, 0.3504, 0.25], ["O", "8f", 0, 0.0684, 0.9248], ["O", "8f", 0, 0.2177, 0.0562]], "relaxed_in": "BLYP", "starting_structure": "a measured one from the Crystallography Open Database", "before_relaxation": {"space_group": "Cmce", "cell": {"a": 5.413, "b": 27.96, "c": 5.462}, "sites": [["La", "8f", 0, 0.0674, 0.4985], ["La", "8f", 0, 0.1997, 0.4908], ["Ni", "4a", 0, 0, 0], ["Ni", "8f", 0, 0.138, 0.9963], ["O", "8e", 0.25, 0.0057, 0.25], ["O", "8e", 0.25, 0.1338, 0.25], ["O", "8e", 0.25, 0.3549, 0.25], ["O", "8f", 0, 0.0689, 0.9553], ["O", "8f", 0, 0.2147, 0.0301]]}}, "measured": ["Measured at an unlisted temperature: a = 5.413 Å, b = 27.960 Å and c = 5.462 Å (Ling et al., Journal of Solid State Chemistry 152, 517, 2000; COD 1521522). The relaxed volume is 6.7% larger. In the measured cell, the relaxed fractional coordinates put every atom within 0.19 Å of its measured place."], "notes_on_the_results": {"notes": ["Relaxed La₄Ni₃O₁₀: space group Cmce, 34 atoms in the primitive cell, 12.97 Å³ per atom, 6.71 g/cm³", "Neighbours: La1 has 11 O at 2.42 to 3.07 Å [1 more O at 3.19 Å]. La2 has 8 O at 2.41 to 2.80 Å [1 more O at 3.25 Å]. Ni1 has 6 O (4 at 1.99 and 2 at 2.00 Å) [NiO₆ octahedron, angles 87 to 93°]. Ni2 has 6 O (5 at 1.97 to 2.02 and 1 at 2.33 Å) [NiO₆ octahedron, uneven bonds, angles 86 to 92°]. O1 and O3 have 2 Ni at 1.97 to 1.99 Å (159 to 160° apart) and 4 La (2 at 2.48 to 2.51 and 2 at 3.05 to 3.07 Å). O2 has 2 Ni at 2.00 Å (169° apart) and 4 La (2 at 2.64 and 2 at 2.74 Å). O4 has 2 Ni at 2.00 and 2.02 Å (157° apart) and 3 La (1 at 2.42 and 2 at 2.78 Å). O5 has 1 Ni at 2.33 Å and 4 La (1 at 2.41, 1 at 2.46 and 2 at 2.80 Å). The shortest La–Ni distance is 3.27 Å, La–La 3.77 Å and Ni–Ni 3.87 Å.", "DFT ends in this structure from the starting structure. From a learned potential's guess it ends in another form, which isn't clearly lower.", "Formation energy: −2.448 eV per atom, from double hcp La (space group P6_3/mmc), ferromagnetic fcc Ni (space group Fm-3m) and O₂ molecules.", "Magnetism: antiferromagnetic, with no net moment. Spins are parallel out to 3.87 Å, and opposed in all of the Ni1–Ni2 pairs at 3.94 Å and in all of the Ni2–Ni2 pairs at 3.98 Å. The pairs that O bridges at over 140° are Ni–O–Ni at 3.87 Å (160°), all parallel; and Ni–O–Ni at 3.94 Å (157°) and 3.98 Å (169°), all opposed. The moments within atomic spheres, whose radii are about 0.4 of each atom's shortest bond and so grow with it, are Ni1 ±0.98 and 0.00; Ni2 ±1.07 and ±0.66; O4 ±0.03 and 0.00; O5 ±0.07 and ±0.04 μB.", "This is the lowest state found from 30 collinear starts. On one structure close to the final one, rougher runs with fewer k-points give the states these energies in meV per magnetic atom, by the share of pairs that are opposed: this order (none of Ni2–Ni2 at 3.87 Å, all of Ni1–Ni2 at 3.94 Å, all of Ni2–Ni2 at 3.98 Å and half at 7.01 Å), −44; none of Ni2–Ni2 at 3.87 Å, none of Ni1–Ni1 at 3.92 Å, all of Ni1–Ni2 at 3.94 Å, none of Ni2–Ni2 at 3.98 Å and all at 7.01 Å, −0.2; none of Ni2–Ni2 at 3.87 Å, none of Ni1–Ni1 at 3.92 Å, all of Ni1–Ni2 at 3.94 Å, none of Ni2–Ni2 at 3.98 Å and none at 7.01 Å, 0. With each relaxed and with the full k-points, this state lies 41 meV per magnetic atom below the state that parallel spins led to. Some spins of a parallel start turned over by themselves, so there is no relaxed parallel state to compare with. The list leaves out further states, from +8.3 up. The atoms that count as magnetic here are 5/6 of the Ni.", "This order shifts atoms by up to 0.04 Å, which is averaged out in the structure above. Before that averaging, half of Ni2 has 6 O (5 at 1.99 to 2.03 and 1 at 2.29 Å) and half has 6 O (5 at 1.94 to 2.03 and 1 at 2.36 Å); half of Ni1 has 6 O at 2.02 Å and half has 6 O (4 at 1.96 and 2 at 1.99 Å).", "Band gap (BLYP): 0.15 eV, indirect. The least direct gap is 0.16 eV. That is in the zone of the magnetic cell, which is twice as large as the crystal's primitive cell and folds its bands."]}, "run_times": {"this_calculation": ["The learned potential PET-OMat, first guess at the structure, which DFT may not use (34 atoms): 14 s on 4 vCPUs (AMD EPYC).", "BLYP single point, 4 runs (34 atoms): from 26 s (60 k-points, light settings) to 75 s (36 k-points, spin-polarised) on 4 vCPUs (Intel Xeon), summing to 3.2 min.", "BLYP single point, 39 runs (spin-polarised): from 9 s (34 atoms, 60 k-points, light settings) to 4.7 min (68 atoms, 120 k-points) on 16 vCPUs, summing to 39 min.", "BLYP relaxation, 10 runs (spin-polarised): from 49 s (34 atoms, 40 k-points, 8 steps) to 5.8 min (68 atoms, 50 k-points, 13 steps) on 16 vCPUs, summing to 26 min.", "BLYP single point, 25 runs (spin-polarised, light settings): from 26 s to 4.8 min (both of those: 34 atoms, 60 k-points) on 16 vCPUs, summing to 50 min.", "BLYP single point with band energies, 2 runs (68 atoms, 60 k-points, spin-polarised): 1.7 min (bands at 30 k-points) and 2.2 min (bands at 56 k-points) on 16 vCPUs (AMD EPYC).", "Together these used 32 vCPU-hours."]}}